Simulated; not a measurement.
{"formula": "Mg2B24C", "space_group": "P-4n2", "property": "Bader charges", "method": {"name": "r²SCAN, with Bader's analysis of the density", "program": "our DFT code", "known_error": "In our tests on over 100 crystals, our DFT code's and VASP's mean charges of an element differed by 0.01 e in the median, and by about 0.3 e at most, in perchlorates, where our DFT code's match a calculation with all the electrons."}, "notes": ["Sites are numbered by element in the order of the structure's list, and are given only where an element's atoms differ by 0.05 e or more.", "A Bader charge is not an oxidation state: in a salt it's usually smaller, and in an alloy it also counts how the atoms share the space.", "Our own script averages the atoms' charges, and gives any maximum of the density on a bond between two like atoms of a non-metal or metalloid to those atoms.", "The remaining notes are on the crystal's structure and ground state.", "The gap in r²SCAN is typically 20 to 30% too narrow, by our tests."], "values": {"mean_charges_e": {"Mg": 1.68, "B": -0.04, "C": -2.37}, "charges_of_unlike_sites_e": {"B1": -0.16, "B2": -0.13, "B3": -0.2, "B4": -0.34, "B5": 0.53, "B6": 0.05}, "mean_basin_volumes_Å3": {"Mg": 4.6, "B": 7.5, "C": 13.9}}, "structure": {"cell": {"a": 8.947, "c": 5.077}, "sites": [["Mg", "2a", 0, 0, 0], ["Mg", "2c", 0, 0.5, 0.25], ["B", "8i", 0.0778, 0.2407, 0.9153], ["B", "8i", 0.0797, 0.3252, 0.5985], ["B", "8i", 0.0926, 0.7692, 0.0874], ["B", "8i", 0.0985, 0.6938, 0.4164], ["B", "8i", 0.116, 0.1283, 0.6245], ["B", "8i", 0.2354, 0.2514, 0.4149], ["C", "2b", 0, 0, 0.5]], "relaxed_in": "r²SCAN", "starting_structure": "a calculated one from the Materials Project"}, "ground_state": {"method": "r²SCAN", "program": "our DFT code", "energy_above_hull_meV_per_atom": 0, "magnetic_order": "none"}, "run_times": {"this_property": ["Our DFT code, r²SCAN single point with Bader charges (54 atoms, 90 k-points): 28 s on 16 vCPUs (AMD EPYC)."]}}